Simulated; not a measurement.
{"material": "amorphous Si₇₃Al₁₅Na₁₂ oxide", "nominal_atomic_percent": {"Al": 5.46, "Na": 4.37, "O": 63.57, "Si": 26.59}, "how_its_cells_were_made": "The learned potential PET-MAD-S 1.6 cooled 6 melts of about 102 atoms (starting temperature 4200 to 4500 K) at 92 to 99 K/ps, with its pressure corrected to DFT's, to 45% of their starting temperature, and then to 300 K in a few ps. VASP, in r²SCAN+rVV10 without spin, then relaxed each glass's atoms and volume at 0 K. Springs kept the hot anions from pairing. So fast a quench leaves more disorder than a real glass has, and the composition may really crystallise or unmix.", "cell": "Number 1 of 6. One cell's values scatter about the glass's.", "atoms_in_the_cell": {"Al": 6, "Na": 4, "O": 65, "Si": 27}, "structure": {"method": "A learned potential's quench, last relaxed in r²SCAN+rVV10 by our DFT code.", "cubic_cell_side_angstrom": 11.442, "positions_angstrom": {"Al": [[4.18, 6.97, 3.03], [6.23, 0.84, 1.53], [5.32, 1.98, 8.39], [8.3, 6.2, 3.08], [11.17, 2.48, 7.79], [2.5, 11.15, 11.07]], "Na": [[11.33, 11.14, 1.98], [9.21, 2.74, 10.11], [3.9, 7.89, 11.28], [7.22, 4.2, 5.21]], "O": [[4.89, 0.09, 6.24], [7.97, 5.21, 7.29], [7.48, 4.61, 2.87], [8.6, 10.08, 0.89], [3.94, 10.2, 10.82], [10.87, 7.52, 4.27], [6.16, 0.06, 0.03], [6.46, 7.37, 6.76], [11.26, 8.26, 6.71], [3.07, 4.43, 6.0], [10.91, 1.4, 9.17], [1.93, 10.39, 1.13], [7.8, 6.53, 4.71], [5.46, 3.29, 9.46], [11.02, 1.56, 6.33], [0.29, 10.61, 5.54], [10.89, 10.42, 8.1], [3.86, 2.32, 7.2], [5.85, 11.43, 3.01], [9.3, 8.31, 10.58], [10.96, 3.14, 2.4], [2.06, 2.59, 2.19], [5.05, 0.49, 9.14], [3.8, 3.83, 0.72], [10.02, 3.79, 8.08], [7.33, 2.13, 1.74], [6.54, 1.89, 7.11], [8.8, 10.2, 3.41], [5.29, 7.26, 4.32], [1.29, 3.18, 7.58], [10.32, 5.8, 6.27], [4.45, 1.57, 1.89], [9.02, 3.89, 0.79], [10.68, 10.7, 10.79], [8.39, 10.75, 9.75], [0.85, 6.94, 2.05], [9.32, 9.94, 5.98], [9.89, 5.62, 2.61], [3.01, 5.82, 3.67], [4.11, 1.7, 4.46], [2.19, 0.8, 6.02], [1.99, 6.66, 11.04], [1.49, 11.11, 9.67], [7.48, 0.26, 5.18], [1.28, 9.19, 3.33], [7.02, 9.12, 4.96], [4.73, 5.63, 10.53], [8.4, 8.68, 8.23], [8.09, 7.76, 2.28], [6.41, 4.28, 0.52], [7.32, 6.71, 9.31], [1.18, 3.98, 4.28], [2.77, 1.43, 11.36], [3.21, 4.42, 8.7], [3.22, 10.95, 3.31], [6.14, 9.56, 9.6], [7.06, 10.74, 7.44], [9.82, 6.38, 8.78], [1.32, 6.31, 5.62], [10.51, 8.85, 2.03], [0.62, 1.33, 3.93], [11.44, 4.97, 0.56], [5.43, 5.42, 7.98], [4.84, 6.17, 1.62], [3.56, 8.46, 2.27]], "Si": [[3.73, 1.18, 5.96], [2.58, 9.71, 2.45], [10.79, 9.82, 6.61], [6.5, 0.42, 6.46], [4.4, 0.6, 3.27], [11.31, 6.97, 5.74], [0.16, 8.1, 2.96], [2.75, 3.65, 7.37], [8.76, 7.5, 9.28], [9.58, 5.26, 7.61], [6.62, 7.56, 5.14], [6.79, 6.23, 7.83], [10.31, 4.43, 1.65], [9.25, 9.94, 10.86], [5.31, 10.83, 10.28], [2.18, 5.17, 4.84], [3.22, 2.38, 1.09], [7.52, 3.71, 1.54], [11.39, 11.3, 9.39], [4.95, 4.99, 0.58], [0.64, 0.74, 5.47], [4.71, 4.69, 9.22], [7.45, 9.91, 8.71], [0.87, 2.79, 3.24], [8.89, 9.13, 2.19], [8.15, 10.23, 4.9], [1.0, 6.22, 0.65]]}}, "density": {"method": "The volume that VASP's r²SCAN+rVV10 gave after the learned potential's quench.", "known_error": "It was 4% from the measured density (root mean square) in 45 oxide glasses and dense films.", "g_per_cm3": 2.27}, "thermal_conductivity": {"method": "Calculated by the harmonic theory of Allen and Feldman, in r²SCAN+rVV10 without spin, by our plane-wave PAW DFT code. That relaxed the cell's atoms again at its volume, to 0.003 eV/Å, and found its force constants by perturbation theory, at 500 eV and Γ. They were interpolated to 4×4×4 wavevectors, with the long-ranged forces of the Born charges. A mode's diffusivity sums its couplings to the others by the heat flux, and we gave that sum's delta function a Gaussian's standard deviation of 1.4 meV, which is four spacings of the lower half of the modes. The modes have Bose–Einstein statistics, and the structure is frozen at every temperature. Anharmonicity, the long free paths of sound waves, any electrons' heat and a film's interfaces are left out.", "known_error": "It usually reads low, and it failed its check on films. For about 55 bulk oxide glasses at room temperature, it gave a median 0.8 of the measured value, and 0.65 to 1.1 for eight in ten. About a quarter of those were measured as diffusivities, which we multiplied by our own heat capacities. For 19 oxide and nitride films the median was 0.8 too, but that range was 0.5 to 1.6, and it predicted the changes between one laboratory's films no better than assuming none. In–Zn and In–Ga–Zn oxides read 0.45 to 0.75, and no oxide of Hf or Zr could be checked. Other temperatures are nearly unchecked, and the cold values can be much lower still, as Si₃N₄'s was at 100 K.", "at_300_k_w_per_m_k": 0.848, "along_x_y_and_z_at_300_k_w_per_m_k": [0.849, 0.884, 0.811], "by_temperature_w_per_m_k": {"100 K": 0.426, "150 K": 0.59, "200 K": 0.704, "250 K": 0.786, "300 K": 0.848, "400 K": 0.933, "500 K": 0.986, "600 K": 1.02}}, "dielectric_response": {"method": "Perturbation theory in r²SCAN+rVV10 by our DFT code, on a shifted 2×2×2 mesh, with the ions' part from the harmonic modes at Γ. One soft mode can dominate that part in a cell.", "known_error": "These weren't themselves checked against measurements. In 356 oxide cells both constants were a median 2% above those of a method in VASP, whose static constant erred by about 25% against measured oxides. That one was 1.6 to 1.8 times too high for five of nine films with much La or Zr, and only 0.4 to 0.6 of the four highest measured constants, those of Nb₂O₅, SrTa₂O₆, LaLuO₃ and a bismuth borate.", "electronic_dielectric_constant": 2.19, "static_dielectric_constant": 4.85, "mean_born_charges_e": {"Al": 2.63, "Na": 1.14, "O": -1.6, "Si": 3.1}}, "run_times": ["r²SCAN+rVV10 relaxation, perturbation theory with a field and Allen–Feldman sums in our DFT code (102 atoms): 474 s on 16 vCPUs (AMD EPYC)."]}